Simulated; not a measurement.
{"formula": "AgZn", "space_group": "Cm", "property": "Bader charges", "method": {"name": "r²SCAN, with Bader's analysis of the density", "program": "our DFT code", "known_error": "In our tests on over 100 crystals, our DFT code's and VASP's mean charges of an element differed by 0.01 e in the median, and by about 0.3 e at most, in perchlorates, where our DFT code's match a calculation with all the electrons."}, "notes": ["Sites are numbered by element in the order of the structure's list, and are given only where an element's atoms differ by 0.05 e or more.", "A Bader charge is not an oxidation state: in a salt it's usually smaller, and in an alloy it also counts how the atoms share the space.", "Our own script averages the atoms' charges, and gives any maximum of the density on a bond between two like atoms of a non-metal or metalloid to those atoms.", "Electrons between the atoms, as in an electride, count as an atom's unless the density has a maximum there."], "structure": {"cell": {"a": 9.806, "b": 2.954, "c": 6.839, "beta": 109.55}, "sites": [["Ag", "2a", 0, 0, 0], ["Ag", "2a", 0.0218, 0, 0.5784], ["Ag", "2a", 0.3348, 0, 0.2289], ["Zn", "2a", 0.3191, 0, 0.6615], ["Zn", "2a", 0.6423, 0, 0.3453], ["Zn", "2a", 0.7019, 0, 0.8901]], "relaxed_in": "r²SCAN", "starting_structure": "a calculated one from the Alexandria database"}, "values": {"mean_charges_e": {"Ag": -0.22, "Zn": 0.22}, "charges_of_unlike_sites_e": {"Ag1": -0.21, "Ag2": -0.26, "Ag3": -0.18, "Zn1": 0.15, "Zn2": 0.25, "Zn3": 0.25}, "mean_basin_volumes_Å3": {"Ag": 17.6, "Zn": 13.5}}, "ground_state": {"method": "r²SCAN", "program": "our DFT code", "energy_above_hull_meV_per_atom": 12, "magnetic_order": "none"}, "run_times": {"this_property": ["Our DFT code, r²SCAN single point with Bader charges (6 atoms, 972 k-points): 47 s on 4 vCPUs (AMD EPYC)."]}}